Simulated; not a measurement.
{"formula": "YNi2Ge", "space_group": "P6_3/mmc", "property": "plasma frequency and Fermi velocity", "method": {"name": "r²SCAN", "program": "The DFT code and BoltzTraP2 26.3.1", "known_error": "In our tests on 28 metals, its plasma frequencies missed the measured ones by 13% in the median and were mostly too high, most of all in the magnets Fe and FeSn, at 1.7 and 2.6 times the measured."}, "notes": ["BoltzTraP2 interpolated the bands from 336 irreducible k-points. The sums over the Fermi surface are at 300 K, without spin–orbit coupling. The plasma frequency is Drude's, unscreened. All electrons are taken to have one mean free path λ, which isn't calculated. Correlations that make electrons heavier are left out."], "caution": "The crystal's structure or ground state is in some doubt; see the notes after the results.", "structure": {"cell": {"a": 4.057, "c": 9.089}, "sites": [["Y", "2c", "1/3", "2/3", 0.25], ["Ni", "4f", "1/3", "2/3", 0.559], ["Ge", "2a", 0, 0, 0]], "relaxed_in": "r²SCAN", "starting_structure": "a calculated one from the Alexandria database"}, "values": {"plasma_frequency_eV": 5.21, "rms_fermi_velocity_1e5_m_per_s": 5.43, "resistivity_times_mean_free_path_1e-16_ohm_m2": 10.8, "lowest_plasma_frequency_eV": 4.28, "highest_plasma_frequency_eV": 5.62, "resistivity_times_mean_free_path_along_best_axis_1e-16_ohm_m2": 9.27, "resistivity_times_mean_free_path_along_worst_axis_1e-16_ohm_m2": 15.8}, "ground_state": {"method": "r²SCAN", "program": "dft", "energy_above_hull_meV_per_atom": 54, "magnetic_order": "none"}, "notes_on_the_results": {"notes": ["The plasma frequency is 5.62 eV in the ab plane and 4.28 along c, with a root mean square of 5.21. On their own k-mesh, these sums have 0.57 states per eV and atom at the Fermi level.", "The resistivity times λ is 9.27 × 10⁻¹⁶ Ω m² in the ab plane and 15.8 along c, with a harmonic mean of 10.8.", "The remaining notes are on the crystal's structure and ground state.", "Another structure of this formula, one built by analogy with a form of YPd₂Ge, in space group Pnma, lies 15 meV per atom below the crystal."]}, "run_times": {"this_property": ["r²SCAN single point with band energies, 2 runs (8 atoms, 500 k-points): 18 s (bands at 57 k-points) and 26 s (bands at 150 k-points) on 4 vCPUs (Intel Xeon).", "r²SCAN single point with band energies, 3 runs (8 atoms, 500 k-points): from 14 s (bands at 336 k-points) to 16 s (bands at 320 k-points) on 16 vCPUs (Intel Xeon), summing to 45 s.", "BoltzTraP2, band interpolation and Boltzmann transport, 3 runs (8 atoms, 7 bands): from 7 s (57 irreducible k-points) to 14 s (336 irreducible k-points) on 4 vCPUs (AMD EPYC), summing to 28 s.", "Together these used 17 vCPU-minutes."]}}